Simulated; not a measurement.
{"formula": "MnPtHfO6", "space_group": "P4_2nm", "property": "band gap and magnetic moments under pressure", "method": {"name": "r²SCAN+U (U = 1.7 eV on Mn), from cells of slightly less and more volume with the shape and atoms relaxed, at 0 K", "program": "dft", "known_error": "In our tests of r²SCAN on nine mostly stiff crystals without moments, the gap's dE/d ln V was on average 1.0 eV from the measured one and its dE/dP 7 meV per GPa, though a soft crystal's error per GPa can be many times that, and those tests say nothing of a magnet's slopes."}, "notes": ["The slopes leave out spin–orbit coupling, which can change them.", "The remaining notes are on the crystal's structure and ground state.", "In our tests on oxides, the gap in r²SCAN with a U missed measured ones by 0.5 eV on average, and was about as often too wide as too narrow.", "r²SCAN+U can choose the wrong magnetic order, or give one to a crystal that really has none."], "values": {"gap_slope_with_pressure_meV_per_GPa": 22.2, "gap_slope_with_log_volume_eV": -5.24, "least_direct_gap_slope_with_log_volume_eV": -5.24, "log_moment_slope_with_log_volume": 0.71, "hydrostatic_bulk_modulus_GPa": 236}, "structure": {"cell": {"a": 4.623, "c": 9.202}, "sites": [["Mn", "2a", 0, 0, 0], ["Pt", "2a", 0, 0, 0.3369], ["Hf", "2a", 0, 0, 0.6658], ["O", "4c", 0.1834, 0.1834, 0.1615], ["O", "4c", 0.1935, 0.1935, 0.8425], ["O", "4c", 0.208, 0.208, 0.5011]], "relaxed_in": "r²SCAN+U (U = 1.7 eV on Mn)", "starting_structure": "a calculated one from the Alexandria database"}, "ground_state": {"method": "r²SCAN+U", "program": "dft", "energy_above_hull_meV_per_atom": 67, "band_gap_eV": 0.9, "band_gap_with_spin_orbit_eV": 0.93, "magnetic_order": "antiferromagnetic"}, "notes_on_the_results": {"notes": ["With 2% less and more volume (steps of 0.02 in ln V), and the shape and atoms relaxed, in the same magnetic order, the pressure changes by +4.95 and −4.48 GPa, which is a bulk modulus of 236 GPa. Each 1% of volume changes a by 0.38% and c by 0.24%.", "The r²SCAN+U gap changes by +105 meV when squeezed and by −105 meV when stretched, so dE/d ln V is −5.24 eV and dE/dP is 22.2 meV per GPa.", "The least direct gap changes by +104 meV when squeezed and by −105 meV when stretched, so its dE/d ln V is −5.24 eV and its dE/dP is 22.2 meV per GPa.", "The integral of the spin density's size, which is 0.38 μB per atom, changes by −1.34% when squeezed and by +1.50% when stretched, so d ln m/d ln V is 0.71."]}, "run_times": {"this_property": ["r²SCAN+U relaxation in a fixed cell, 7 runs (36 atoms, 90 k-points, spin-polarised): from 89 s (3 steps) to 2.7 min (6 steps) on 16 vCPUs (AMD EPYC), summing to 14 min.", "r²SCAN+U single point with band energies, 3 runs (36 atoms, 90 k-points, bands at 47 k-points, spin-polarised): 79 s to 2.5 min each on 16 vCPUs (AMD EPYC), summing to 5.6 min.", "Together these used 5.3 vCPU-hours."]}}